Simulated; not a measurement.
{"material": "amorphous SiO₂/largely crystalline HfO₂ with an oxide layer of 50% Ga and 50% Y", "family": "dipole layers between amorphous silica and largely crystalline hafnia", "design": {"dopant": "Ga", "codopant": "Y", "share": 50}, "added_cations_1e14_per_cm2": {"Ga": 3.63, "Y": 3.63}, "method": "Learned potentials made this structure. NEP89 quenched the two films, and PET-MAD relaxed them, and then, with every mass set to 25 u, melted the middle of the stack at 5000 K, held it at 3200 K for 4.5 ps, cooled it to 1400 K in 9 ps and then to 100 K, and relaxed it. r²SCAN at 500 eV (PAW, Γ point, dipole correction) then relaxed it for up to 12 steps, towards 0.12 eV/Å. Atoms tagged 0 stayed where the potentials put them, and those tagged 2 moved as one body. The undoped stacks' and crystalline oxides' values were calculated beforehand in the DFT code, with the same PAW files. A threshold shift is the vacuum step of a blank, which is the same stack with a layer of HfO₂, less this stack's.", "check_against_measurements": "This method missed its check: for six elements, differences between mean shifts were 0.32 V off, where 0.25 was allowed and predicting no change gives 0.44. That supports a large change's direction, and not its size. The other quantities are unchecked. No measured shift was compared for Ga. Measured with Y alone, in other stacks: −0.14 V for 0.1 nm of its oxide, and −0.22 V for 0.7 nm (Zheng et al., IEEE Transactions on Electron Devices, 2022).", "limits": "There is no silicon channel, gate metal or fixed charge, and the layer was put at the interface by hand. The potentials have no explicit long-range electrostatics. PET-MAD's energies favour large dipoles more than r²SCAN's do, so it probably exaggerates differences between layers. The slab's free faces can set its gap. The melt's height is fixed by an assumed volume for each oxide, which the added thickness mostly repeats.", "note": "This is one small glass. Its step scatters from glass to glass by 0.6 to 1.2 V, depending on the layer, so only the mean of many is a prediction. A state's shares are as the DFT code divides it among the atoms, and another division would give other shares.", "zero_of_the_shifts": "The blank only adds HfO₂ to HfO₂, which should shift nothing, yet its vacuum step lies 0.26 ± 0.05 V from that of the stack with no layer, for an unknown cause. So the zero of these shifts is unsure by about that much, and those from the blank were mostly more negative than the measured ones. This layer's mean shift is negative from the blank and positive from the stack with no layer, so the calculation doesn't show which way it moves a threshold.", "threshold_shift_of_all_cells_V": {"mean": -0.249, "standard_error": 0.071, "cells": 126, "mean_from_the_stack_with_no_layer": 0.009}, "r2SCAN": {"vacuum_step_hafnia_less_silica_eV": -1.521, "slab_gap_eV": 3.946, "highest_filled_state_shares": {"O": 0.95, "Si": 0.01, "Hf": 0.01, "Ga": 0.01, "Y": 0.03}, "lowest_empty_state_shares": {"O": 0.4, "Si": 0.0, "Hf": 0.6, "Ga": 0.0, "Y": 0.0}, "threshold_shift_V": 0.466, "largest_force_left_eV_per_angstrom": 0.085, "dopants": {"Ga": {"effective_coordination_number": 3.8, "oxygen_bond_angstrom": 1.841, "share_of_its_oxygens_on_Si": 0.67, "share_of_its_oxygens_on_Hf": 0.27}, "Y": {"effective_coordination_number": 4.77, "oxygen_bond_angstrom": 2.222, "share_of_its_oxygens_on_Si": 0.53, "share_of_its_oxygens_on_Hf": 0.29}}, "Si_O_Si_bridges": 40, "oxygens_on_one_Si": 16, "O_O_bonds": 0}, "structure_from_the_learned_potentials": {"cell_angstrom": [10.5, 10.5, 29.0], "elements": "O Si O O O Si Si Si Si O O Si O O Si O O Si O O O Si O O O O O Si Si Si O O O O O Si O Si O Si O O O Si Si O O O Si Si O O Si O Si O O O O O O Si O O Si O O O O O O Si Hf O O Hf O Hf O Hf O O Hf O Hf O O O O O Hf Hf Hf O O Hf O O O Hf O Hf O Hf O O O O Hf Hf Hf Hf O Hf O O O Hf O O O O O Hf O Hf O O O O Hf O O O O Hf O O O O O Hf O O O Ga O O Ga Y O O Y O Ga O O O Y Y O Ga O O", "tags": "00010110100001111010110111100011010001011100000110011110100001100101011122221121112222111111222122112222111122111222211221212211111221112122221111111111111111111111", "positions_angstrom": [[9.705, 2.914, 5.278], [5.353, 4.503, 6.688], [2.316, 9.972, 5.802], [6.355, 4.139, 10.838], [0.91, 6.389, 7.618], [9.332, 2.043, 15.376], [4.395, 1.969, 11.375], [0.956, 6.766, 6.019], [2.314, 7.285, 11.59], [6.154, 0.969, 7.884], [7.594, 1.298, 5.716], [10.492, 2.656, 8.428], [0.578, 3.699, 7.332], [7.581, 9.259, 9.511], [4.645, 1.805, 16.233], [1.636, 7.249, 10.095], [3.629, 0.601, 11.896], [9.18, 1.547, 6.054], [4.954, 9.871, 9.999], [6.654, 5.392, 6.309], [8.922, 2.58, 11.77], [3.605, 9.812, 10.916], [1.204, 1.643, 8.806], [1.401, 7.791, 12.842], [2.888, 6.703, 19.058], [5.771, 1.922, 12.186], [0.899, 3.763, 11.696], [7.882, 5.614, 7.314], [3.874, 9.891, 6.339], [2.011, 6.292, 8.804], [9.559, 6.083, 16.655], [6.464, 6.513, 9.936], [5.508, 2.968, 6.171], [2.7, 5.742, 11.94], [10.183, 0.298, 5.704], [0.75, 9.684, 6.268], [4.953, 0.424, 5.636], [7.603, 7.603, 9.451], [9.308, 1.839, 7.653], [2.325, 4.363, 11.132], [6.224, 7.418, 14.034], [3.435, 3.275, 11.526], [0.666, 5.363, 5.196], [6.073, 1.426, 6.318], [3.725, 6.947, 6.501], [9.153, 5.271, 6.47], [5.13, 4.514, 8.309], [2.204, 4.823, 9.546], [9.823, 3.84, 11.19], [10.303, 4.247, 6.011], [4.221, 5.457, 6.044], [9.93, 3.515, 9.619], [0.975, 0.051, 9.237], [10.119, 10.275, 10.169], [6.338, 4.854, 9.438], [3.804, 10.355, 7.903], [9.113, 5.167, 11.601], [2.442, 7.147, 5.565], [4.506, 8.368, 6.264], [0.769, 9.697, 7.901], [0.193, 8.203, 5.802], [8.822, 9.326, 10.64], [8.58, 9.763, 12.135], [7.91, 7.113, 7.965], [4.909, 0.551, 8.853], [2.202, 10.026, 10.109], [7.689, 4.542, 8.536], [4.514, 1.851, 9.725], [3.37, 6.848, 8.097], [3.566, 8.328, 11.563], [8.831, 7.629, 10.588], [1.75, 8.78, 14.172], [0.853, 6.503, 23.366], [0.845, 2.501, 21.798], [0.853, 5.026, 21.982], [4.351, 1.249, 23.378], [0.485, 5.794, 18.974], [2.437, 10.413, 18.415], [2.603, 5.352, 23.798], [0.91, 2.473, 19.726], [6.079, 3.678, 20.148], [8.107, 8.67, 17.825], [6.101, 3.912, 22.272], [6.103, 0.101, 23.804], [0.85, 1.246, 23.378], [7.849, 10.28, 21.984], [5.769, 0.635, 16.434], [2.691, 1.272, 19.88], [2.014, 5.408, 16.274], [8.375, 1.581, 14.166], [6.221, 4.89, 18.32], [4.257, 2.555, 19.529], [7.852, 6.502, 23.369], [4.348, 7.75, 21.79], [0.851, 10.281, 21.976], [9.794, 10.113, 17.884], [2.6, 2.543, 23.752], [7.846, 2.502, 21.792], [9.613, 8.536, 20.086], [0.982, 7.594, 19.646], [6.104, 7.792, 23.746], [7.85, 1.251, 23.376], [4.352, 10.277, 21.989], [2.601, 3.91, 22.276], [8.866, 3.524, 15.903], [2.542, 8.977, 20.191], [5.823, 6.66, 19.171], [0.937, 8.82, 18.13], [6.101, 9.164, 22.274], [9.6, 9.167, 22.262], [6.287, 10.07, 17.971], [2.299, 4.977, 18.089], [5.925, 8.507, 16.514], [4.352, 6.497, 23.373], [2.595, 7.795, 23.743], [9.594, 2.546, 23.754], [7.847, 7.752, 21.783], [9.497, 4.631, 17.958], [4.286, 4.277, 18.295], [9.602, 5.357, 23.796], [4.35, 5.026, 21.983], [6.223, 8.981, 20.065], [9.602, 7.797, 23.733], [4.343, 7.949, 19.657], [4.348, 2.498, 21.793], [2.6, 9.163, 22.268], [8.174, 5.812, 19.045], [4.267, 9.469, 18.333], [2.515, 3.784, 20.119], [3.559, 1.592, 15.052], [7.636, 2.205, 19.69], [9.602, 0.102, 23.794], [6.102, 5.351, 23.797], [9.314, 0.86, 16.474], [7.723, 3.442, 18.156], [7.811, 7.659, 19.628], [2.597, 0.1, 23.797], [5.826, 1.243, 19.311], [7.851, 5.029, 21.981], [0.854, 7.751, 21.78], [6.098, 2.543, 23.747], [9.599, 3.914, 22.277], [8.141, 0.466, 18.839], [0.804, 8.172, 15.297], [3.752, 1.724, 17.652], [1.825, 1.094, 15.147], [0.774, 3.47, 17.967], [0.362, 0.659, 19.176], [7.122, 3.097, 12.224], [0.381, 6.139, 14.962], [7.07, 4.336, 13.583], [1.473, 0.343, 16.76], [7.598, 6.35, 12.581], [8.926, 6.76, 14.119], [7.028, 3.933, 15.366], [9.547, 3.322, 20.078], [0.336, 2.126, 14.669], [6.77, 5.448, 16.461], [7.762, 7.292, 15.862], [9.859, 0.828, 12.837], [5.537, 3.148, 16.067], [4.989, 8.3, 14.977], [1.315, 10.319, 13.791], [3.324, 8.713, 14.553]]}, "structure_after_r2SCAN": {"cell_angstrom": [10.5, 10.5, 29.0], "elements": "O Si O O O Si Si Si Si O O Si O O Si O O Si O O O Si O O O O O Si Si Si O O O O O Si O Si O Si O O O Si Si O O O Si Si O O Si O Si O O O O O O Si O O Si O O O O O O Si Hf O O Hf O Hf O Hf O O Hf O Hf O O O O O Hf Hf Hf O O Hf O O O Hf O Hf O Hf O O O O Hf Hf Hf Hf O Hf O O O Hf O O O O O Hf O Hf O O O O Hf O O O O Hf O O O O O Hf O O O Ga O O Ga Y O O Y O Ga O O O Y Y O Ga O O", "tags": "00010110100001111010110111100011010001011100000110011110100001100101011122221121112222111111222122112222111122111222211221212211111221112122221111111111111111111111", "positions_angstrom": [[9.705, 2.914, 5.278], [5.353, 4.503, 6.688], [2.316, 9.972, 5.802], [6.405, 4.221, 10.888], [0.91, 6.389, 7.618], [8.767, 2.06, 15.183], [4.3, 2.0, 11.33], [0.956, 6.766, 6.019], [2.201, 7.345, 11.547], [6.154, 0.969, 7.884], [7.594, 1.298, 5.716], [10.492, 2.656, 8.428], [0.578, 3.699, 7.332], [7.491, 9.298, 9.356], [4.058, 1.963, 16.104], [1.592, 7.28, 10.038], [3.518, 0.648, 11.865], [9.18, 1.547, 6.054], [4.914, 9.895, 10.029], [6.654, 5.392, 6.309], [8.852, 2.692, 11.678], [3.54, 9.841, 10.916], [1.204, 1.643, 8.806], [1.166, 7.91, 12.657], [2.191, 6.763, 18.896], [5.672, 1.929, 12.115], [0.843, 3.823, 11.693], [7.882, 5.614, 7.314], [3.874, 9.891, 6.339], [2.011, 6.292, 8.804], [8.988, 6.088, 16.459], [6.418, 6.541, 9.902], [5.508, 2.968, 6.171], [2.604, 5.819, 11.948], [10.183, 0.298, 5.704], [0.75, 9.684, 6.268], [4.953, 0.424, 5.636], [7.539, 7.645, 9.407], [9.308, 1.839, 7.653], [2.268, 4.421, 11.152], [5.801, 7.419, 13.809], [3.392, 3.336, 11.503], [0.666, 5.363, 5.196], [6.073, 1.426, 6.318], [3.725, 6.947, 6.501], [9.153, 5.271, 6.47], [5.13, 4.514, 8.309], [2.195, 4.843, 9.555], [9.777, 3.947, 11.16], [10.303, 4.247, 6.011], [4.221, 5.457, 6.044], [9.946, 3.572, 9.595], [0.934, 0.058, 9.232], [10.038, 10.32, 10.132], [6.334, 4.846, 9.442], [3.804, 10.355, 7.903], [9.108, 5.278, 11.649], [2.442, 7.147, 5.565], [4.506, 8.368, 6.264], [0.769, 9.697, 7.901], [0.193, 8.203, 5.802], [8.675, 9.421, 10.53], [8.268, 9.968, 11.946], [7.91, 7.113, 7.965], [4.909, 0.551, 8.853], [2.14, 10.008, 10.104], [7.689, 4.542, 8.536], [4.452, 1.863, 9.684], [3.37, 6.848, 8.097], [3.481, 8.361, 11.579], [8.722, 7.736, 10.573], [1.382, 8.884, 14.003], [0.152, 6.493, 23.197], [0.144, 2.491, 21.629], [0.152, 5.016, 21.813], [3.65, 1.239, 23.209], [-0.198, 5.841, 18.834], [1.767, 10.428, 18.24], [1.901, 5.342, 23.629], [0.223, 2.502, 19.554], [5.395, 3.72, 19.975], [7.496, 8.694, 17.677], [5.399, 3.902, 22.103], [5.402, 0.091, 23.635], [0.148, 1.236, 23.209], [7.148, 10.27, 21.815], [5.165, 0.779, 16.268], [2.006, 1.309, 19.674], [1.437, 5.458, 16.133], [7.885, 1.777, 13.847], [5.545, 4.938, 18.126], [3.582, 2.597, 19.363], [7.15, 6.492, 23.2], [3.646, 7.74, 21.621], [0.15, 10.271, 21.807], [9.102, 10.147, 17.687], [1.898, 2.533, 23.583], [7.145, 2.492, 21.623], [8.922, 8.589, 19.94], [0.288, 7.645, 19.476], [5.402, 7.782, 23.577], [7.149, 1.241, 23.207], [3.651, 10.267, 21.82], [1.9, 3.901, 22.107], [8.286, 3.466, 15.85], [1.854, 9.019, 20.012], [5.137, 6.743, 18.906], [0.23, 8.86, 17.943], [5.4, 9.154, 22.105], [8.899, 9.157, 22.093], [5.623, 10.127, 17.752], [1.636, 5.024, 17.953], [5.424, 8.653, 16.245], [3.65, 6.487, 23.204], [1.894, 7.785, 23.574], [8.892, 2.537, 23.585], [7.146, 7.742, 21.614], [8.841, 4.691, 17.808], [3.606, 4.35, 18.172], [8.901, 5.347, 23.627], [3.649, 5.016, 21.814], [5.533, 9.013, 19.906], [8.9, 7.788, 23.564], [3.664, 7.993, 19.478], [3.646, 2.488, 21.624], [1.898, 9.153, 22.099], [7.49, 5.856, 18.895], [3.607, 9.486, 18.122], [1.824, 3.806, 19.962], [3.009, 1.838, 14.881], [6.943, 2.256, 19.512], [8.901, 0.093, 23.625], [5.4, 5.341, 23.628], [8.672, 0.729, 16.105], [7.046, 3.499, 17.998], [7.121, 7.702, 19.456], [1.895, 0.09, 23.628], [5.147, 1.277, 19.16], [7.149, 5.02, 21.812], [0.152, 7.742, 21.61], [5.397, 2.533, 23.578], [8.898, 3.904, 22.108], [7.459, 0.559, 18.566], [0.415, 8.247, 15.083], [3.135, 1.826, 17.483], [1.335, 1.203, 15.021], [0.106, 3.522, 17.814], [-0.323, 0.715, 18.942], [7.076, 2.994, 12.377], [-0.119, 6.239, 14.79], [6.775, 4.393, 13.556], [0.908, 0.405, 16.567], [7.26, 6.26, 12.409], [8.482, 6.925, 13.963], [6.501, 4.012, 15.308], [8.856, 3.345, 19.921], [-0.201, 2.172, 14.561], [6.218, 5.553, 16.324], [7.25, 7.364, 15.668], [9.612, 0.898, 12.675], [4.964, 3.314, 16.017], [4.582, 8.37, 14.673], [0.948, 10.426, 13.619], [2.936, 8.916, 14.435]]}, "run_times": ["melt and quench of 2 cells with the learned potential PET-MAD, 64 runs (164 atoms): 1,965 to 5,488 s each on 4 vCPUs (AMD EPYC, Intel Xeon).", "r²SCAN relaxation, 127 runs (164 atoms): 103 to 983 s each on 16 vCPUs (AMD EPYC, Intel Xeon).", "HSE06 single point, 4 runs (164 atoms): 441 to 606 s each on 16 vCPUs (AMD EPYC)."]}